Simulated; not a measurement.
{"formula": "Sr2MnN2", "space_group": "C2/m", "property": "altermagnetism and spin splitting", "method": {"name": "r²SCAN", "program": "dft", "known_error": "Its classing of a given order agreed with a second analysis for all 137 antiferromagnets in our tests, so it is as sure as the calculated order and structure."}, "notes": ["The remaining notes are on the crystal's structure and ground state.", "r²SCAN can choose the wrong magnetic order, or give one to a crystal that really has none."], "caution": "The crystal's structure or ground state is in some doubt; see the notes after the results.", "structure": {"cell": {"a": 11.427, "b": 5.367, "c": 6.86, "beta": 120.07}, "sites": [["Sr", "4i", 0.0316, 0, 0.2722], ["Sr", "4i", 0.3195, 0, 0.8806], ["Mn", "4i", 0.3738, 0, 0.3729], ["N", "4i", 0.2, 0, 0.1443], ["N", "4i", 0.488, 0, 0.6957]], "relaxed_in": "r²SCAN", "starting_structure": "a calculated one from the Alexandria database"}, "values": {"is_altermagnet": false, "largest_spin_moment_within_a_sphere_μB": 2.04}, "ground_state": {"method": "r²SCAN", "program": "dft", "energy_above_hull_meV_per_atom": 34, "magnetic_order": "antiferromagnetic"}, "notes_on_the_results": {"notes": ["In the calculated order, spins are opposed in all of the Mn–Mn pairs at 2.51 Å. The real crystal's pattern can be another.", "It isn't an altermagnet, since a translation takes one spin's atoms to the other's, which makes the two spins' bands the same at every k-point. None of the orders that were searched is one.", "The remaining notes are on the crystal's structure and ground state.", "Without a U, the gap in r²SCAN of a compound with moments on an open d shell can be several times too narrow."]}}